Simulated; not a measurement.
{"formula": "K3Ag(SO4)2", "space_group": "P-3m1", "property": "refractive index and optical absorption", "method": {"name": "r²SCAN by independent particles, moved to HSE06's gap, without excitons, local fields, phonons or spin–orbit coupling", "program": "dft", "known_error": "In our tests on 54 crystals with direct gaps over 1.2 eV, it missed the refractive index measured below the gap by 3% on average, while Abbe numbers were about a quarter too high, and absorption near the edge was often only half the measured."}, "notes": ["The remaining notes are on the crystal's structure and ground state.", "r²SCAN puts Cu's and Ag's filled d levels too high, so such a compound's gap is typically 0.8 to 1.5 eV too narrow, and can close."], "caution": "Some of these results are doubtful; see the notes after them.", "values": {"refractive_index_at_long_wavelengths": 1.59, "electronic_permittivity": 2.54, "refractive_index_at_589_nm": 1.61, "refractive_index_at_589_nm_by_polarisation": {"across c": 1.6, "along c": 1.62}, "birefringence_at_long_wavelengths": 0.018, "birefringence_at_589_nm": 0.02, "abbe_number": 74, "onset_of_direct_absorption_at_1_per_μm_eV": 6.73, "onset_above_band_gap_eV": 1.16, "onset_of_direct_absorption_at_10_per_μm_eV": 7.35, "direct_absorption_at_589_nm_per_μm": 0, "efficiency_of_an_ideal_solar_cell_0.5_μm_thick_by_direct_absorption_percent": 0.0}, "structure": {"cell": {"a": 5.709, "c": 7.393}, "sites": [["K", "1a", 0, 0, 0], ["K", "2d", "1/3", "2/3", 0.3297], ["Ag", "1b", 0, 0, 0.5], ["S", "2d", "1/3", "2/3", 0.7803], ["O", "2d", "1/3", "2/3", 0.978], ["O", "6i", 0.192, 0.808, 0.7094]], "relaxed_in": "r²SCAN", "starting_structure": "a calculated one, made by putting other elements into a structure from the Materials Project or the Crystallography Open Database and relaxing it with the learned potential PET-OMat"}, "ground_state": {"method": "r²SCAN", "program": "dft", "energy_above_hull_meV_per_atom": 19, "magnetic_order": "none"}, "notes_on_the_results": {"notes": ["Every transition is moved up by 1.39 eV, which makes the least direct gap 5.71 eV, as in HSE06. The band gap in HSE06 is 5.57 eV, and without phonons nothing is absorbed between the two.", "The transition across r²SCAN's least direct gap, at Γ, is forbidden or nearly so: its Kane energy 2|p|²/m is under 0.01 eV. The first transition at that point whose mean Kane energy is 1 eV or more lies 2.26 eV higher.", "Direct absorption that is under 1 per μm, but can still matter in a thick piece, begins at the least direct gap of 5.71 eV.", "The polarisations' onsets lie close together: their spread, from where one reaches 1 per μm to where all do, is 0.02 eV.", "Up to 13 eV, the mean ε₂, smoothed by 0.1 eV, has peaks of 0.92 at 7.5 eV, 1.7 at 9.2 eV, 2.9 at 11.1 eV and 2.8 at 11.8 eV.", "Spin–orbit coupling, which is left out, narrows the band gap by 0.05 eV, and may move the onsets by as much.", "The onsets share the error of HSE06's gap. In our tests on crystals other than halides to which it gave 4 to 6 eV, HSE06 missed 14 measured band gaps by 0.4 eV on average, nearly always too narrow, and 28 edges of absorption by as much, either way."]}, "run_times": {"this_property": ["HSE06 single point with band energies (14 atoms, 36 k-points, bands at 3 k-points): 12 s on 16 vCPUs (AMD EPYC).", "r²SCAN single point with independent-particle optics (14 atoms, 100 k-points, 98 bands, k·p interpolation between the k-points): 39 s on 4 vCPUs (Intel Xeon).", "r²SCAN single point with independent-particle optics (14 atoms, 100 k-points, 1 k-point for the optics, 26 empty bands): 20 s on 4 vCPUs (Intel Xeon).", "Together these used 7.1 vCPU-minutes."]}}